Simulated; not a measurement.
{"formula": "AgV2(P2O7)2", "space_group": "P-1", "property": "surface energy and work function", "of": {"face": "(0 1 -1)", "terminations": ["O, with Ag at 0.81 Å, P at 1.48 Å and O at 1.79 Å beneath it as cut", "O, with P at 1.48 Å and O at 1.79 Å beneath it as cut"]}, "method": {"name": "r²SCAN on a slab", "program": "dft", "known_error": "In our r²SCAN tests on four faces of Fe and Ni, work functions were 0.25 to 1.0 eV too low, and Fe's mean surface energy matched measurement; other magnets' are untested."}, "notes": ["The slab was started in the crystal's magnetic order, and no other was tried at the face.", "The surface stress is rough: in our test on one face of a metal, it went from 0.8 to 1.9 N/m with the mesh and the thickness.", "The moments are sizes, for each element's outermost atoms, however deep those lie. Each is within a sphere whose radius is about 0.4 of its atom's shortest bond, so a change in that bond at the face changes the value by that alone.", "The cut isn't flat, but goes round some atoms.", "The cut breaks 4.1 V–O (1.96 Å) and 2.0 Ag–O (2.32 Å) bonds per nm², besides 4.1 Ag–O (2.70 to 2.99 Å) contacts, for the two new faces together.", "The slab's two sides differ, so its energy and stress are their means, and any pair of numbers is in the order of the terminations.", "The slab's atoms weren't shaken in DFT, so any distortion that orders the orbitals at the face may have been missed. In our tests with a U on six faces whose ions have a choice of orbitals, shaking lowered two surface energies, by 12 and 23%.", "The slab is bare and stoichiometric. A learned potential (PET-OMat) chose its cut and starting positions, from which r²SCAN relaxed it, with its middle held. A reconstruction may have been missed, and no other thickness was tried.", "The remaining notes are on the crystal's structure and ground state.", "Without a U, r²SCAN can turn an insulating oxide or halide with moments into a metal.", "r²SCAN can give a metal moments that are too large, or that the real one lacks, and can choose the wrong order."], "caution": "Some of these results are doubtful; see the notes after them.", "structure": {"cell": {"a": 4.798, "b": 6.962, "c": 7.953, "alpha": 91, "beta": 93.95, "gamma": 105.2}, "sites": [["Ag", "1a", 0, 0, 0], ["V", "1b", 0, 0, 0.5], ["V", "1e", 0.5, 0.5, 0], ["P", "2i", 0.0099, 0.6253, 0.7538], ["P", "2i", 0.3788, 0.7647, 0.302], ["O", "2i", 0.1015, 0.8018, 0.6462], ["O", "2i", 0.1529, 0.3298, 0.0965], ["O", "2i", 0.1782, 0.9011, 0.3085], ["O", "2i", 0.2101, 0.5473, 0.3595], ["O", "2i", 0.2656, 0.5463, 0.8106], ["O", "2i", 0.3619, 0.1779, 0.5696], ["O", "2i", 0.4561, 0.7422, 0.1214]], "relaxed_in": "r²SCAN", "starting_structure": "a guess, made by putting other elements into another crystal's structure, and relaxing or resizing it with learned potentials", "slab": {"atoms": 63, "thickness_A": 15.7, "surface_cell": {"a": 4.8, "b": 10.48, "gamma": 76.9}}}, "values": {"mean_surface_energy_J_per_m2": 0.73, "work_function_eV": [5.4, 8.03], "mean_tensile_surface_stress_averaged_over_directions_N_per_m": 0.3, "outer_atoms_move_out_from_slab_middle_A": [{"O": -0.02}, {"O": 0.01}], "moment_within_spheres_of_topmost_atoms_μB": [{"V": {"least": 1.16, "greatest": 1.5}}, {"V": {"least": 0.77, "greatest": 1.22}}], "their_moment_within_spheres_in_the_crystal_μB": [{"V": 1.18}, {"V": 1.18}]}, "ground_state": {"method": "r²SCAN", "program": "dft", "energy_above_hull_meV_per_atom": 0, "magnetic_order": "ferromagnetic"}, "notes_on_the_results": {"notes": ["In r²SCAN+U (U = 1 eV on V) the crystal has a gap of 0.35 eV. Here it's relaxed and cut without the U, which our slabs keep only for closed shells, or for magnets with a clear gap. The slab's d or f electrons may still have settled in other orbitals than the crystal's, which isn't checked directly.", "The remaining notes are on the crystal's structure and ground state.", "The ground state's Fermi level lies about 0.7 eV above a gap of about 0.4 eV, with 3 electrons between them for every 21 atoms, and about 0.2 eV below a gap of about 0.3 eV, with 1 hole between them for every 21 atoms."]}, "run_times": {"this_property": ["The learned potential PET-OMat, first guess at the structure, which DFT may not use (21 atoms): 10 s on 4 vCPUs (AMD EPYC).", "The learned potential PET-OMat, screening and relaxations of candidate slabs, 3 runs (at most 96 atoms): from 5.0 min (1 face) to 10 min (13 faces) on 16 vCPUs (AMD EPYC), summing to 21 min.", "r²SCAN relaxation in a fixed cell, 4 runs (spin-polarised, cell with vacuum): from 14 min (84 atoms, 20 k-points, 12 steps) to 17 min (63 atoms, 32 k-points, 16 steps) on 16 vCPUs (Intel Xeon), summing to 63 min.", "r²SCAN single point, 8 runs (spin-polarised): from 2.7 min (21 atoms, 936 k-points) to 15 min (63 atoms, 72 k-points, cell with vacuum) on 16 vCPUs (Intel Xeon), summing to 66 min.", "Together these used 40 vCPU-hours.", "These runs were for 4 cuts of its faces together."]}}